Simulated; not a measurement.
{"formula": "Tl2CeP2S7", "space_group": "P2_1/c", "property": "Bader charges", "method": {"name": "r²SCAN+rVV10, with Bader's analysis of the density", "program": "our DFT code", "known_error": "In our tests on over 100 crystals, our DFT code's and VASP's mean charges of an element differed by 0.01 e in the median, and by about 0.3 e at most, in perchlorates, where our DFT code's match a calculation with all the electrons."}, "notes": ["Sites are numbered by element in the order of the structure's list, and are given only where an element's atoms differ by 0.05 e or more.", "A Bader charge is not an oxidation state: in a salt it's usually smaller, and in an alloy it also counts how the atoms share the space.", "Our own script averages the atoms' charges, and gives any maximum of the density on a bond between two like atoms of a non-metal or metalloid to those atoms.", "The values leave out spin–orbit coupling.", "The remaining notes are on the crystal's structure and ground state.", "r²SCAN leaves the 4f electron of trivalent Ce at the Fermi level, which can make an insulator a metal. A partly filled 4f shell has several states in r²SCAN, and a calculation can end in one that is up to 0.1 eV per atom above the lowest.", "r²SCAN+rVV10 can choose the wrong magnetic order, or give one to a crystal that really has none."], "caution": "The crystal's structure or ground state is in some doubt; see the notes after the results.", "values": {"mean_charges_e": {"Tl": 0.7, "Ce": 1.92, "P": 1.51, "S": -0.9}, "charges_of_unlike_sites_e": {"P1": 1.39, "P2": 1.63}, "mean_basin_volumes_Å3": {"Tl": 31.3, "Ce": 20.1, "P": 9.9, "S": 28.4}}, "structure": {"cell": {"a": 9.219, "b": 6.714, "c": 20.46, "beta": 107.95}, "sites": [["Tl", "4e", 0.1782, 0.0152, 0.3145], ["Tl", "4e", 0.2465, 0.5153, 0.4907], ["Ce", "4e", 0.3373, 0.0277, 0.6514], ["P", "4e", 0.034, 0.0074, 0.453], ["P", "4e", 0.4312, 0.5121, 0.334], ["S", "4e", 0.0494, 0.2445, 0.6005], ["S", "4e", 0.0734, 0.7484, 0.0997], ["S", "4e", 0.2178, 0.0003, 0.7661], ["S", "4e", 0.2622, 0.0229, 0.4885], ["S", "4e", 0.4111, 0.0577, 0.2175], ["S", "4e", 0.4486, 0.7458, 0.3994], ["S", "4e", 0.4758, 0.2376, 0.8935]], "relaxed_in": "r²SCAN+rVV10", "starting_structure": "a measured one from the Crystallography Open Database"}, "ground_state": {"method": "r²SCAN+rVV10", "program": "our DFT code", "energy_above_hull_meV_per_atom": 0, "magnetic_order": "ferromagnetic", "kind_of_order_is_decided_in_this_method": false}, "notes_on_the_results": {"notes": ["The remaining notes are on the crystal's structure and ground state.", "Learned potentials relaxed some other structures of this formula and put them higher, and DFT didn't calculate them, so one may still be lower.", "The magnetic order is undecided, since the runs disagree on how the lowest states rank.", "Beside the open 4f shell of trivalent Ce, the gap in r²SCAN+rVV10 usually opens at the 4f levels, and one of this size was typically a third of HSE06's in our tests."]}, "run_times": {"this_property": ["Our DFT code, r²SCAN+rVV10 single point with Bader charges, with its SCF unconverged (48 atoms, 32 k-points, spin-polarised): 15 min on 16 vCPUs (AMD EPYC).", "Our DFT code, r²SCAN+rVV10 single point with Bader charges (48 atoms, 32 k-points, spin-polarised): 15 min on 32 vCPUs (AMD EPYC).", "Together these used 12 vCPU-hours."]}}